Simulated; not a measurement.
{"material": "amorphous Mg₀.₆Hf₀.₄O₁.₄ on monolayer MoS₂", "family": "amorphous insulators on monolayer channels", "design": {"channel": "MoS2", "host": "Mg", "guest": "Hf", "share": 0.4, "nitrogen": 0}, "what": "one cell of amorphous Mg₀.₆Hf₀.₄O₁.₄", "formula": "Hf19Mg28O66", "method": "Quenched from the melt with the learned potential PET-MAD, which also gave the vibrations, and relaxed with its cell in r²SCAN (our DFT code). The gap with vibrations is from one snapshot, so its difference from the gap at rest is noisy. A gap is at Γ. It passes over one filled level for every 20 anions, and up to as many empty ones that are spread over fewer than ten atoms. The optical permittivity is from r²SCAN in VASP.", "check_against_measurements": {"summary": "This method failed its check, against 20 barriers for holes by photoemission on MoS₂ and WS₂ of one or more layers. A change of insulator was 1.31 eV off (root mean square), where 0.5 was allowed and predicting no change gives 1.28. The values were 1.0 eV off, and the worst, one each of TiO₂ and ZnO, 2.5 eV. Three changes of channel on silica were 0.95 eV off, against 0.57. Six conduction edges by internal photoemission were from 0.4 eV too low to 1.4 eV too high. These figures are from before hydrogen was tethered to the anions in the melt. The channel's gap, which the barrier for electrons subtracts, is unchecked, as are the density, the permittivity and the bonds.", "properties": {}}, "caveats": ["By our own rule, a cell is partly crystallised if its cations' strongest Bragg peak is over half a perfect crystal's. Glassy ones have 0.15 to 0.4 of it, and some lie between.", "The hybrid's gaps of these glasses can miss those of real films by about 2 eV either way. Silica's is 9.9 eV against a measured 8.9 (Afanas'ev and Stesmans, 2000)."], "quench_ps": 14.1, "partly_crystallised": false, "density_g_cm3": 6.059, "optical_permittivity_zz": 3.376, "gap_ev": {"r2scan": 4.19, "hse06": 5.183, "dielectric_dependent_pbe0": 6.355, "dielectric_dependent_pbe0_with_vibrations": 6.266}, "cations": {"Hf": {"anions_around": 6.263, "median_bond_angstrom": 2.103}, "Mg": {"anions_around": 4.571, "median_bond_angstrom": 2.006}}, "largest_force_left_ev_angstrom": 0.047, "structure_from_learned_potential": {"lattice_angstrom": [[11.207, 0.0, 0.0], [0.0, 11.207, 0.0], [0.0, 0.0, 11.207]], "sites_fractional": [["O", 0.7405, 0.2285, 0.7455], ["O", 0.5669, 0.3894, 0.8543], ["O", 0.4968, 0.284, 0.6406], ["O", 0.3835, 0.5323, 0.8721], ["Mg", 0.3903, 0.6848, 0.9419], ["Mg", 0.8256, 0.2784, 0.6021], ["Hf", 0.1253, 0.0415, 0.6837], ["Mg", 0.4208, 0.4345, 0.7391], ["O", 0.9425, 0.0035, 0.1407], ["Mg", 0.5217, 0.6668, 0.5297], ["O", 0.7839, 0.2303, 0.1987], ["Mg", 0.8811, 0.7926, 0.8082], ["Mg", 0.7101, 0.4121, 0.7623], ["O", 0.657, 0.1469, 0.9523], ["O", 0.9569, 0.3892, 0.6273], ["Mg", 0.4439, 0.2359, 0.3045], ["Hf", 0.2618, 0.8235, 0.3698], ["O", 0.7976, 0.7126, 0.9479], ["O", 0.9181, 0.6748, 0.674], ["Hf", 0.2507, 0.2149, 0.881], ["O", 0.8982, 0.4516, 0.3386], ["Hf", 0.7777, 0.0896, 0.0757], ["O", 0.5335, 0.0152, 0.7606], ["Hf", 0.1128, 0.5135, 0.0047], ["O", 0.1851, 0.8707, 0.5246], ["O", 0.2653, 0.0467, 0.8077], ["Hf", 0.5416, 0.3945, 0.4984], ["Mg", 0.0251, 0.4078, 0.4595], ["O", 0.1814, 0.3855, 0.5352], ["O", 0.0384, 0.6413, 0.8891], ["O", 0.5936, 0.7874, 0.2593], ["O", 0.4123, 0.8088, 0.5012], ["O", 0.4981, 0.8104, 0.9825], ["Hf", 0.9614, 0.6308, 0.301], ["O", 0.2167, 0.6478, 0.6152], ["O", 0.9325, 0.8352, 0.4836], ["O", 0.8981, 0.1328, 0.9448], ["O", 0.4473, 0.5643, 0.1099], ["O", 0.4295, 0.2221, 0.9132], ["Mg", 0.8337, 0.0779, 0.791], ["Mg", 0.32, 0.2619, 0.5719], ["Mg", 0.5713, 0.6113, 0.2303], ["O", 0.1811, 0.9114, 0.0362], ["Mg", 0.2928, 0.6032, 0.1812], ["O", 0.0786, 0.4192, 0.8527], ["O", 0.3823, 0.3501, 0.4235], ["O", 0.9499, 0.0802, 0.6564], ["O", 0.3831, 0.9007, 0.2534], ["Mg", 0.4077, 0.9434, 0.8755], ["O", 0.8117, 0.6597, 0.4086], ["Mg", 0.1129, 0.3404, 0.6947], ["Hf", 0.569, 0.1891, 0.7921], ["Mg", 0.9649, 0.2928, 0.9096], ["O", 0.0952, 0.852, 0.7254], ["O", 0.9663, 0.5762, 0.1163], ["O", 0.7969, 0.9854, 0.3304], ["O", 0.6791, 0.8889, 0.4983], ["Mg", 0.8697, 0.8341, 0.0584], ["Hf", 0.0586, 0.7386, 0.5753], ["O", 0.584, 0.5497, 0.4007], ["Mg", 0.5156, 0.1611, 0.0545], ["Mg", 0.5188, 0.9137, 0.4076], ["O", 0.7212, 0.921, 0.0573], ["Hf", 0.8182, 0.5598, 0.0163], ["O", 0.9787, 0.8814, 0.9258], ["O", 0.6975, 0.5158, 0.1389], ["O", 0.2657, 0.3672, 0.0087], ["Mg", 0.7571, 0.501, 0.4296], ["O", 0.1667, 0.98, 0.2943], ["O", 0.1778, 0.4778, 0.1892], ["O", 0.0964, 0.7655, 0.3039], ["Mg", 0.04, 0.0321, 0.998], ["Hf", 0.6821, 0.1299, 0.3452], ["O", 0.8382, 0.4503, 0.8763], ["O", 0.9907, 0.051, 0.4261], ["Hf", 0.8478, 0.9948, 0.5294], ["O", 0.1728, 0.1482, 0.0447], ["O", 0.5189, 0.0894, 0.3946], ["O", 0.2933, 0.1778, 0.2414], ["O", 0.3109, 0.7991, 0.8243], ["Hf", 0.1765, 0.2995, 0.167], ["Hf", 0.5532, 0.8976, 0.1197], ["Mg", 0.781, 0.7311, 0.5725], ["Hf", 0.2729, 0.0158, 0.1475], ["Hf", 0.2659, 0.5319, 0.49], ["Hf", 0.4445, 0.4205, 0.9945], ["O", 0.5007, 0.3111, 0.1396], ["O", 0.8819, 0.78, 0.2252], ["O", 0.0183, 0.342, 0.0749], ["Mg", 0.6586, 0.3567, 0.193], ["Hf", 0.1421, 0.7914, 0.9042], ["O", 0.7662, 0.1542, 0.5009], ["O", 0.6295, 0.7103, 0.6539], ["Mg", 0.9285, 0.3217, 0.2286], ["O", 0.6208, 0.3085, 0.3571], ["O", 0.7955, 0.9193, 0.7087], ["O", 0.2248, 0.6612, 0.0249], ["O", 0.2839, 0.3189, 0.7388], ["Hf", 0.9861, 0.9262, 0.2975], ["Mg", 0.9631, 0.5246, 0.7615], ["O", 0.4203, 0.0176, 0.0451], ["O", 0.3067, 0.6448, 0.3496], ["O", 0.0738, 0.2754, 0.3156], ["Mg", 0.1414, 0.1312, 0.3951], ["O", 0.4261, 0.5224, 0.5833], ["O", 0.7087, 0.4204, 0.5809], ["Mg", 0.6244, 0.8842, 0.6781], ["Mg", 0.7469, 0.8122, 0.3386], ["Mg", 0.3035, 0.7989, 0.6483], ["O", 0.6102, 0.0754, 0.1778], ["O", 0.2085, 0.1298, 0.5566], ["O", 0.0873, 0.1882, 0.7969], ["O", 0.0667, 0.5882, 0.4521]]}, "structure_after_r2scan": {"lattice_angstrom": [[11.458, 0.158, -0.039], [0.158, 11.221, 0.062], [-0.039, 0.062, 10.933]], "sites_fractional": [["O", 0.7352, 0.2254, 0.7416], ["O", 0.5628, 0.3875, 0.8564], ["O", 0.4947, 0.2866, 0.6385], ["O", 0.375, 0.5303, 0.8683], ["Mg", 0.3909, 0.6791, 0.9481], ["Mg", 0.8243, 0.2864, 0.6016], ["Hf", 0.1263, 0.0346, 0.6773], ["Mg", 0.4142, 0.4324, 0.7337], ["O", 0.947, 0.0055, 0.1422], ["Mg", 0.5185, 0.6707, 0.5146], ["O", 0.781, 0.2317, 0.1971], ["Mg", 0.9019, 0.7945, 0.8004], ["Mg", 0.7054, 0.4062, 0.7689], ["O", 0.6579, 0.1401, 0.9554], ["O", 0.9594, 0.382, 0.6265], ["Mg", 0.4357, 0.2462, 0.3019], ["Hf", 0.2629, 0.8273, 0.3794], ["O", 0.8066, 0.7119, 0.9403], ["O", 0.9296, 0.6702, 0.6657], ["Hf", 0.254, 0.2053, 0.8804], ["O", 0.8959, 0.4485, 0.3383], ["Hf", 0.7822, 0.0871, 0.088], ["O", 0.5308, 0.0157, 0.7609], ["Hf", 0.1133, 0.5124, 0.003], ["O", 0.1887, 0.8871, 0.5385], ["O", 0.2661, 0.0387, 0.8031], ["Hf", 0.5407, 0.3985, 0.496], ["Mg", 0.0277, 0.3982, 0.4582], ["O", 0.1847, 0.3836, 0.5349], ["O", 0.0417, 0.6423, 0.8885], ["O", 0.6017, 0.7814, 0.253], ["O", 0.4074, 0.8149, 0.5054], ["O", 0.4998, 0.8043, 0.9828], ["Hf", 0.9612, 0.6214, 0.3028], ["O", 0.2185, 0.6541, 0.5992], ["O", 0.9119, 0.8381, 0.4894], ["O", 0.8963, 0.137, 0.9513], ["O", 0.4464, 0.5601, 0.1057], ["O", 0.4305, 0.219, 0.9137], ["Mg", 0.8309, 0.0785, 0.7991], ["Mg", 0.3226, 0.2584, 0.5667], ["Mg", 0.5737, 0.6105, 0.2191], ["O", 0.1876, 0.91, 0.0382], ["Mg", 0.2957, 0.5933, 0.1817], ["O", 0.0786, 0.4186, 0.85], ["O", 0.3793, 0.3689, 0.4168], ["O", 0.9522, 0.0773, 0.6686], ["O", 0.3841, 0.9054, 0.2667], ["Mg", 0.4077, 0.9383, 0.8745], ["O", 0.8115, 0.6575, 0.4016], ["Mg", 0.1163, 0.3329, 0.6932], ["Hf", 0.5686, 0.1857, 0.7934], ["Mg", 0.9708, 0.2894, 0.9085], ["O", 0.0857, 0.8431, 0.7254], ["O", 0.9665, 0.572, 0.1151], ["O", 0.8041, 0.9873, 0.3247], ["O", 0.6589, 0.9608, 0.49], ["Mg", 0.8738, 0.8316, 0.0539], ["Hf", 0.0617, 0.7415, 0.5601], ["O", 0.5838, 0.549, 0.3916], ["Mg", 0.5189, 0.1558, 0.0586], ["Mg", 0.4945, 0.9393, 0.4192], ["O", 0.7258, 0.9179, 0.0605], ["Hf", 0.8207, 0.5587, 0.0133], ["O", 0.9842, 0.8831, 0.9293], ["O", 0.7004, 0.5133, 0.1348], ["O", 0.2631, 0.3631, 0.011], ["Mg", 0.7533, 0.5013, 0.424], ["O", 0.1648, 0.9728, 0.2916], ["O", 0.1782, 0.475, 0.1986], ["O", 0.0875, 0.7688, 0.3545], ["Mg", 0.0422, 0.0341, 0.9989], ["Hf", 0.6657, 0.1179, 0.3654], ["O", 0.8385, 0.45, 0.8715], ["O", 0.0004, 0.0432, 0.4396], ["Hf", 0.8509, 0.0053, 0.536], ["O", 0.1741, 0.146, 0.0472], ["O", 0.4943, 0.1116, 0.4053], ["O", 0.2874, 0.176, 0.25], ["O", 0.3096, 0.7952, 0.8287], ["Hf", 0.1712, 0.2977, 0.1704], ["Hf", 0.5616, 0.8951, 0.1164], ["Mg", 0.7947, 0.7212, 0.5692], ["Hf", 0.2761, 0.0146, 0.1498], ["Hf", 0.2653, 0.526, 0.4796], ["Hf", 0.4375, 0.4138, 0.9914], ["O", 0.4997, 0.3082, 0.1399], ["O", 0.8955, 0.7788, 0.2236], ["O", 0.0186, 0.3417, 0.0761], ["Mg", 0.6555, 0.3534, 0.1928], ["Hf", 0.1444, 0.7895, 0.9073], ["O", 0.786, 0.1698, 0.4868], ["O", 0.6362, 0.7338, 0.616], ["Mg", 0.9235, 0.3144, 0.2296], ["O", 0.615, 0.3038, 0.36], ["O", 0.7953, 0.9233, 0.7088], ["O", 0.2232, 0.6572, 0.029], ["O", 0.2854, 0.3134, 0.7395], ["Hf", 0.9839, 0.9264, 0.3043], ["Mg", 0.9639, 0.5199, 0.7548], ["O", 0.4225, 0.0155, 0.0472], ["O", 0.306, 0.6515, 0.3454], ["O", 0.0684, 0.2699, 0.3191], ["Mg", 0.1428, 0.1251, 0.3937], ["O", 0.4253, 0.5302, 0.5793], ["O", 0.7041, 0.4266, 0.5831], ["Mg", 0.6292, 0.8997, 0.6664], ["Mg", 0.7529, 0.8161, 0.3276], ["Mg", 0.3031, 0.7934, 0.6524], ["O", 0.6102, 0.0687, 0.1897], ["O", 0.2059, 0.1355, 0.5577], ["O", 0.0921, 0.185, 0.8017], ["O", 0.0664, 0.573, 0.4495]]}, "run_times": ["r²SCAN and HSE06 on the channel in our DFT code, 2 runs (3 to 12 atoms): 8 to 30 s each on 16 vCPUs (AMD EPYC, Intel Xeon).", "melt, quench and vibrations of the glass with PET-MAD, 6 runs (113 atoms): 3,678 to 3,972 s each on 4 vCPUs (AMD EPYC).", "r²SCAN relaxation of the glass in our DFT code, 6 runs (113 atoms): 161 to 482 s each on 16 vCPUs (AMD EPYC, Intel Xeon).", "levels of the glass in our DFT code, once with HSE06 and twice with dielectric-dependent PBE0, 6 runs (113 atoms): 420 to 601 s each on 16 vCPUs (AMD EPYC).", "melt and quench of the film with PET-MAD, 16 runs (137 atoms): 1,039 to 3,076 s each on 4 vCPUs (AMD EPYC, Intel Xeon).", "relaxation of the sheet on the film with PET-MAD and D3, 16 runs (173 atoms): 224 to 671 s each on 4 vCPUs (AMD EPYC, Intel Xeon).", "r²SCAN+rVV10 relaxation of the stack in our DFT code, 16 runs (173 atoms): 75 to 170 s each on 16 vCPUs (AMD EPYC, Intel Xeon)."]}